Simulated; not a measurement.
{"formula": "Ba2Ni2Ag", "space_group": "Immm", "property": "electric field gradients and quadrupole couplings", "method": {"name": "r²SCAN", "program": "our DFT code", "known_error": "In our tests on 74 crystals, 83 quadrupole couplings of various elements lay typically 10% from the measured ones, and within 25% four times in five, though small ones can be far off."}, "notes": ["The gradients are for atoms at rest. Vzz is the tensor's principal value of largest size. A coupling is the size of eQVzz/h, for the isotope's tabulated quadrupole moment Q (Stone, IAEA, INDC(NDS)-0833, 2021).", "The gradient at Ni is less sure than the known error says. In our repeats of gradients over 0.3 × 10²¹ V/m² that passed our other checks, our DFT code's and VASP's sizes differed by over a quarter at 17 of 48 sites of Ni and 12 of 44 of Ir, against 4% of all others."], "caution": "Some of these results are doubtful; see the notes after them.", "values": {"sites": {"Ba": {"Vzz_1e21_V_per_m2": 6.18, "asymmetry": 0.54, "Vzz_axis": "along b", "isotope": "137Ba", "quadrupole_coupling_size_MHz": 35.3, "highest_NQR_line_MHz": 18.5}, "Ni": {"Vzz_1e21_V_per_m2": 4.54, "asymmetry": 0.68, "isotope": "61Ni", "quadrupole_coupling_size_MHz": 17.8, "highest_NQR_line_MHz": 9.56}, "Ag": {"Vzz_1e21_V_per_m2": -15.2, "asymmetry": 0.53}}}, "structure": {"cell": {"a": 4.706, "b": 5.578, "c": 9.46}, "sites": [["Ba", "4i", 0, 0, 0.3076], ["Ni", "4g", 0, 0.2183, 0], ["Ag", "2b", 0, 0.5, 0.5]], "relaxed_in": "r²SCAN", "starting_structure": "a guess, made by putting other elements into a structure that a learned potential had relaxed, and scaling its cell"}, "ground_state": {"method": "r²SCAN", "program": "our DFT code", "energy_above_hull_meV_per_atom": 166, "magnetic_order": "none"}, "notes_on_the_results": {"notes": ["At Ni and Ag, a coarser mesh of k-points may change the gradient by up to a quarter, or by 0.04 × 10²¹ V/m² where it is small."]}, "run_times": {"this_property": ["Our DFT code, r²SCAN single point with electric field gradients (5 atoms, 3,456 k-points): 19 s on 16 vCPUs (AMD EPYC).", "Our DFT code, r²SCAN single point with electric field gradients (5 atoms, 1,568 k-points): 28 s on 4 vCPUs (AMD EPYC).", "Together these used 6.9 vCPU-minutes."]}}